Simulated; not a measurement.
{"formula": "FrNiNbO2F4", "space_group": "C2", "property": "effective masses", "method": {"name": "r²SCAN+U without spin–orbit coupling or phonons, as the bare bands' conductivity masses, averaged over each edge's carriers at 300 K", "program": "The DFT code and BoltzTraP2 26.3.1"}, "notes": ["A carrier's mass is the harmonic mean over directions.", "The distance to the next band is the least at one k-point, among the states within 0.1 eV of the edge.", "Spin–orbit coupling on its heavy atoms can change the masses markedly.", "The moments are held in their order, which a real crystal may have lost at 300 K. Another order, even of nearly the same energy, can halve or double a heavy mass.", "Values are capped at 50 mₑ. A heavier mass is only rough, and the interpolation's noise can make it far too light.", "These masses can depend strongly on the U, and with the same U two codes differed by a quarter in one of our tests. Real carriers in such a crystal may hop as small polarons, which are left out.", "The remaining notes are on the crystal's structure and ground state.", "Nearly all the compounds of Fr from which the hull is built are copies of like elements' compounds, so a missing competing phase is likelier than usual.", "In our tests on five chlorides and bromides, the gap in r²SCAN with a U was up to 1.5 eV too narrow. We have tested no fluoride, whose gap may be several eV too narrow.", "r²SCAN+U can choose the wrong magnetic order, or give one to a crystal that really has none."], "caution": "Some of these results are doubtful; see the notes after them.", "values": {"electron_mass_mₑ": 2.0, "electron_masses_by_direction_mₑ": {"normal to the bc plane": 0.69, "along b": 18, "along c": 38}, "electron_density_of_states_mass_mₑ": 4.9, "effective_density_of_conduction_states_at_300_K_per_cm3": 2.7e+20, "distance_to_the_next_conduction_band_of_its_spin_eV": 0.0, "hole_mass_mₑ": 9.0, "hole_masses_by_direction_mₑ": {"along c": 3.3, "along b": "over 50", "normal to the bc plane": "over 50"}, "hole_density_of_states_mass_mₑ": 14, "effective_density_of_valence_states_at_300_K_per_cm3": 1.3e+21, "distance_to_the_next_valence_band_of_its_spin_eV": 0.0}, "structure": {"cell": {"a": 10.442, "b": 10.627, "c": 7.437, "beta": 134.89}, "sites": [["Fr", "2a", 0, 0, 0], ["Fr", "2b", 0, 0.2562, 0.5], ["Ni", "4c", 0.0006, 0.6228, 0.7513], ["Nb", "4c", 0.2429, 0.3811, 0.2605], ["O", "2a", 0, 0.3112, 0], ["O", "2b", 0, 0.9138, 0.5], ["O", "4c", 0.1891, 0.4993, 0.3673], ["F", "2a", 0, 0.6935, 0], ["F", "2b", 0, 0.5572, 0.5], ["F", "4c", 0.1998, 0.7441, 0.8868], ["F", "4c", 0.2003, 0.4923, 1.0045], ["F", "4c", 0.2027, 0.7465, 0.5064]], "relaxed_in": "r²SCAN+U (U = 2.4 eV on Ni)", "starting_structure": "a guess, made by putting other elements into another crystal's structure, with its cell estimated from like compounds, by learned potentials and a fit to DFT's volumes"}, "ground_state": {"method": "r²SCAN+U", "program": "dft", "energy_above_hull_meV_per_atom": 0, "magnetic_order": "antiferromagnetic"}, "notes_on_the_results": {"notes": ["Holes: 3.27 mₑ along c, 54 along b and 140 normal to the bc plane, with a harmonic mean of 9.04. Their density-of-states mass, with all bands and valleys, is 13.8 mₑ. At the edge's own wavevector, the next band of its spin lies 0.03 eV lower. Among the states within 0.1 eV of the edge, that vertical distance falls to zero.", "The magnetic cell is twice as large as the crystal's primitive cell. That folds the bands, so the next band can be the same one, brought from another wavevector."], "on_the_method": {"known_error": "We have no test on magnets or on bands as narrow as its holes', whose masses depend strongly on the functional and the U, and whose real carriers often hop as small polarons."}}, "run_times": {"this_property": ["r²SCAN+U single point with band energies, 7 runs (36 atoms, 64 k-points, spin-polarised): from 2.9 min (bands at 36 k-points) to 12 min (bands at 228 k-points) on 16 vCPUs, summing to 54 min.", "BoltzTraP2, band interpolation and Boltzmann transport (36 atoms, 22 bands, 484 irreducible k-points): 6 s on 4 vCPUs (Intel Xeon).", "Together these used 15 vCPU-hours."]}}